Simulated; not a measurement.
{"formula": "Rb2UO2I4", "space_group": "C2/m", "property": "refractive index and optical absorption", "method": {"name": "r²SCAN+rVV10 by independent particles, moved to HSE06's gap, without excitons, local fields, phonons or spin–orbit coupling", "program": "dft", "known_error": "In our tests on 54 crystals with direct gaps over 1.2 eV, it missed the refractive index measured below the gap by 3% on average, while Abbe numbers were about a quarter too high, and absorption near the edge was often only half the measured."}, "notes": ["The onsets share the error of HSE06's gap. In our three tests on gaps that end in an empty f level, HSE06 without spin–orbit coupling lay 0 to 1.1 eV above the measured optical gap.", "Coordinates of k are in the reciprocal axes of the conventional cell.", "The remaining notes are on the crystal's structure and ground state.", "Where empty 5f levels set the gap, that in r²SCAN+rVV10 can be far narrower than a hybrid functional's, and we haven't tested it against measurement.", "With spin–orbit coupling a gap in r²SCAN+rVV10 is usually too narrow, so it needn't be nearer the real one than the gap without."], "caution": "Some of these results are doubtful; see the notes after them.", "structure": {"cell": {"a": 12.366, "b": 8.461, "c": 6.387, "beta": 97.51}, "sites": [["Rb", "4i", 0.3461, 0, 0.196], ["U", "2a", 0, 0, 0], ["O", "4i", 0.1168, 0, 0.8665], ["I", "8j", 0.1129, 0.2591, 0.2815]], "relaxed_in": "r²SCAN+rVV10", "starting_structure": "a calculated one from the Alexandria database"}, "values": {"refractive_index_at_long_wavelengths": 1.91, "electronic_permittivity": 3.66, "refractive_index_at_589_nm": 2.04, "refractive_index_at_589_nm_by_polarisation": {"at 35° from a": 1.83, "at 43° from c": 2.11, "along b": 2.17}, "birefringence_at_long_wavelengths": 0.186, "birefringence_at_589_nm": 0.334, "abbe_number": null, "onset_of_direct_absorption_at_1_per_μm_eV": 2.52, "onset_above_band_gap_eV": 0.05, "onset_of_direct_absorption_at_10_per_μm_eV": 2.8, "direct_absorption_at_589_nm_per_μm": 0, "efficiency_of_an_ideal_solar_cell_0.5_μm_thick_by_direct_absorption_percent": 11.9}, "ground_state": {"method": "r²SCAN+rVV10", "program": "dft", "energy_above_hull_meV_per_atom": 67, "magnetic_order": "none"}, "notes_on_the_results": {"notes": ["Every transition is moved up by 1.00 eV, which makes the least direct gap 2.47 eV, as in HSE06. That is also its band gap.", "The transition across r²SCAN+rVV10's least direct gap, at the zone-boundary point k = (0, 0, 0.5), is forbidden or nearly so: its Kane energy 2|p|²/m is under 0.01 eV. The first transition at that point whose mean Kane energy is 1 eV or more lies 3.05 eV higher.", "Some polarisation reaches 1 per μm at 2.50 eV, and at 2.94 eV all of them do, a spread of 0.44 eV. The first polarisation lies along b and the last at 30° from a, 90° apart.", "Up to 9 eV, the mean ε₂, smoothed by 0.1 eV, has peaks of 2.2 at 3.0 eV, 0.90 at 4.7 eV, 1.9 at 5.7 eV and 8.3 at 8.8 eV.", "The mean index rises by 0.2794 from 656 to 486 nm, for an Abbe number of 3.7, which doesn't count, since the crystal absorbs at or near those wavelengths.", "Sunlight (AM1.5G) offers 6.6 mA/cm² above the band gap of 2.47 eV, of which a film 500 nm thick on a mirror, with no reflection at its front, absorbs 6.0. With only the radiative loss of a perfect absorber with that gap, a film's efficiency would be 11.9%.", "With an empty 5f shell, the real absorption can begin far under HSE06's gap. UO₃'s begins about 1 eV under it (Wei et al., Chem. Sci. 16, 6744, 2025), and uranyl salts absorb from 2.5 eV (Skrodzki et al., Sci. Rep. 8, 11629, 2018), though our HSE06 gives UO₂F₂ a gap of 5.0 eV. If p, d or f levels of uranium and I form a band edge, spin–orbit coupling mixes them, which can brighten a weak or forbidden transition, though not one that parity forbids, and can shrink the spread between polarisations. r²SCAN+rVV10 misplaces the f levels of uranium, so the transitions from or to them are unreliable.", "Spin–orbit coupling, which is left out, narrows the least direct gap by 0.28 eV, and may move the onsets by as much. A solar cell's efficiency could be far from this one."]}, "run_times": {"this_property": ["HSE06 single point with band energies (9 atoms, 50 k-points, bands at 4 k-points): 3.6 min on 16 vCPUs (Intel Xeon).", "r²SCAN+rVV10 single point with independent-particle optics (9 atoms, 60 k-points, 125 bands, k·p interpolation between the k-points): 90 s on 4 vCPUs (Intel Xeon).", "r²SCAN+rVV10 single point with independent-particle optics (9 atoms, 60 k-points, 1 k-point for the optics, 28 empty bands): 64 s on 4 vCPUs (Intel Xeon).", "Together these used 68 vCPU-minutes."]}}